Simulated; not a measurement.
{"defect": "a vacancy of O", "place": "2.1 Å from the electrode's outer plane at interface 2", "stack": "amorphous HfO₂ between Pt(111) electrodes", "series": ["A vacancy of O, in a stack of amorphous HfO₂ between Pt(111) electrodes, by its depth", "A vacancy of O at the interface, for amorphous HfO₂ between electrodes, by the electrode"], "model": "The clean cell has 213 atoms and an area of 101 Å², with sides of 10.0 and 10.0 Å. It repeats the electrode and the oxide with no vacuum, so it's a shorted capacitor with two interfaces, whose outer planes of metal are 19.1 Å apart. The electrode is 5 atomic planes of fcc Pt(111). It has r²SCAN's lattice. The oxide has its exact formula, with no further oxygen for the electrode. So thin a glass lies partly in layers along the electrodes. The learned potential PET-MAD melted the oxide and cooled it over 19 ps to its bulk's density, with springs that kept the electrode whole and the layers from mixing. r²SCAN took the lowest of 3 such stacks, tried 28 local disturbances on it (none of the last round lowered it by over 0.06 eV), and relaxed its atoms and period. It is one model, and a real interface has many structures. A barrier comes from a straight line through the oxide's inner potentials, extended towards the metal, though in a glass they can bend. ", "method": "Plane-wave PAW DFT, with waves that fade out about a cutoff of 510 eV and end at 561, a shifted 2×2×1 k-mesh and 0.2 eV of Gaussian smearing, extrapolated to none. The meta-GGA r²SCAN relaxed all the atoms. The screened hybrid HSE06, the meta-GGA LAK and the GGA PBEsol are single points on its structures. Each functional's last run had a search for lower electronic states, and a free spin unless a note says otherwise. A hybrid gives the oxide the widest gap of these, and is the least suited to the metal. The learned potential PET-MAD relaxed 9 starts at this site. r²SCAN relaxed 2 of the resulting forms. Before r²SCAN's lowest form was chosen, another learned potential relaxed 64 distortions of the best so far, which gave no new form to try. The lattice is the clean stack's. Every formation energy includes r²SCAN's step to a 4×4×1 mesh, which is −0.03 eV. The oxide's band edges are its bulk's in the same functional, lined up by the potential at its inner atoms. A glass's lie in the tails of its bands. The cell is neutral, so any charge on the defect comes from the electrodes, whose Fermi level sets it. Every value is for this cell's 9.9 × 10¹³ defects per cm², with no correction to a lone defect. Inside the oxide that density favours smaller charges, lowers a positive defect's levels and raises a negative one's. No value has vibrations or temperature.", "known_errors": "Against 10 measured barriers for electrons, in stacks with stoichiometric interfaces, HSE06 was 1.34 eV off on average (42% of their size), mostly too low. That failed our check, as it did no better between like cases than predicting no change. Against 8 measured barriers for electrons, in stacks with oxidised interfaces, HSE06 was 0.80 eV off on average (25% of their size), mostly too low. That failed our check, as it did no better between like cases than predicting no change. A defect's shift of the barrier had the measured sign in 9 of 9 cases in HSE06, as a median over sites, though 7 of those medians were under 0.1 eV. No formation energy or size of a shift was checked. Where this model's barriers differ from a real gate's, a defect inside the oxide can take another charge there, and its energy differs by about its charge times that. In r²SCAN, doubling the cell's area (at one k-point) lowered the formation energies of charged defects inside the oxide by 0.07 to 0.21 eV in HfO₂ (four cases, averaging 3.5% of their mean size) and by 0.4 to 0.5 eV in SiO₂ (three, 23%). It moved two in amorphous Al₂O₃ by −0.1 and +0.7 eV, the second of which had rebuilt the small cell's glass, and two at an interface by up to 0.06 eV. A harder search, from other random starts, agreed within 0.02 eV in 22 of 23 sampled cases, and lowered one O vacancy in a glass by 1.4 eV (23%). Both used only PET-MAD. Further starts from another learned potential lowered 5 of 50 cases by over 0.1 eV, by a median of 0.4 eV (19%) and up to 4.8, and the method says whether this case had those. No search annealed, so a lower form can still be missed, above all in a glass.", "notes": ["With a free spin HSE06 makes a false magnet of this electrode (0.46 μB on its average atom), so its values here have no spin.", "With a free spin LAK makes a false magnet of this electrode (0.43 μB on its average atom), so its values here have no spin."], "conventions": "A formation energy exchanges atoms with O₂ molecules. Edges and peaks count from the Fermi level, and the near atoms' places from the defect, with z rising through the oxide from interface 1 to 2. The barrier runs from the Fermi level to the oxide's conduction edge. The bands' shift fades towards a far electrode because the two are shorted. The barrier's shift follows that of the bands back to the nearer interface, and a positive one raises the electrode's effective work function. A peak is one in the density of Kohn–Sham states on the oxide's atoms near the defect, between −5 and +2.8 eV, and isn't a charge transition level. An orbital of both spins that lay wholly on those atoms would count as two states. The energy of moving this site's O atom elsewhere is the vacancy's formation energy plus that of the O in its new place, in a separate cell with r²SCAN's structure, so the two don't interact. A negative scavenging energy means that the electrode's interior would take it. An O that is added at the interface often takes another's site and pushes that one along it or into the oxide, so its energy depends on this model's structure.", "the_site_in_the_clean_stack_in_r²SCAN": [{"atom": "O81", "bonds_angstrom": ["Pt 2.06", "Hf 2.10", "Hf 2.21"], "bader_charge": -1.16}], "formation_energy_eV": {"HSE06": 1.5, "LAK": 1.61, "r²SCAN": 1.83, "PBEsol": 1.83}, "scavenging_energies_eV": {"between the electrode's inner atoms": {"HSE06": 2.46, "LAK": 2.58, "r²SCAN": 2.84, "PBEsol": 2.97}}, "moving_its_O_to_the_nearer_interface_eV": {"HSE06": 0.31, "LAK": 0.15, "r²SCAN": 0.28, "PBEsol": 0.28}, "electron_barrier_of_the_clean_interface_eV": {"HSE06": 3.43, "LAK": 2.94, "r²SCAN": 2.88, "PBEsol": 2.53}, "shift_of_that_barrier_eV": {"HSE06": 0.02, "LAK": 0.02, "r²SCAN": 0.02, "PBEsol": 0.02}, "agreement_of_the_functionals": {"formation_energy": "the same sign in all, with a spread of 0.33 eV, or 19% of its mean size", "shift_of_the_barrier": "within 0.02 eV of zero in all, with a spread of 0.00 eV"}, "relaxed_structure": {"r²SCAN": {"bonds_angstrom": {"Pt4": {"Pt15": 2.7, "Pt1": 2.75, "Pt3": 2.76, "Pt5": 2.77, "Pt7": 2.86, "Pt8": 2.87, "Hf182": 2.88, "Pt17": 2.89, "Pt21": 2.92, "Pt18": 2.92}, "Hf182": {"O203": 1.97, "O94": 2.01, "O111": 2.02, "Pt1": 2.76, "Pt4": 2.88, "Pt15": 2.98}, "Hf125": {"O147": 2.01, "O107": 2.03, "O186": 2.04, "O155": 2.04, "O146": 2.15, "Pt11": 3.25}}, "distances_across_the_vacancy_angstrom": {"Pt4–Hf182": {"now": 2.88, "clean": 3.23}, "Pt4–Hf125": {"now": 4.03, "clean": 3.46}, "Hf182–Hf125": {"now": 4.85, "clean": 4.15}}, "new_bonds_between_host_atoms_angstrom": {"Pt6–O91": 2.39, "Pt11–Hf125": 3.25, "Hf85–O94": 2.32, "O117–Hf175": 2.29}, "broken_bonds_angstrom": {"Pt14–O117": 3.23, "O94–Hf151": 3.36, "O171–Hf175": 3.22}, "largest_move_of_a_host_atom_angstrom": {"within 5 Å": 0.81, "beyond": 0.53}, "near_atoms_angstrom": {"Pt4": [-0.44, 0.28, 1.93], "Hf182": [-1.95, 1.14, -0.38], "O94": [-0.4, 1.98, -1.34], "O155": [2.26, 1.28, 0.05], "Hf125": [2.56, -0.62, -0.61], "O147": [1.57, -2.26, 0.0], "O186": [1.6, 0.09, -2.26], "Pt7": [1.52, -1.79, 2.0], "O111": [-2.75, -0.32, -1.53], "Pt8": [2.35, 0.98, 2.06], "Pt3": [-1.15, -2.37, 2.1], "Hf85": [1.39, 3.08, -0.36], "Pt5": [0.31, 2.94, 2.09], "Pt15": [-3.05, -0.38, 1.94], "O117": [-2.43, -2.72, -0.8], "Hf137": [0.64, 1.65, -3.29], "O194": [-0.47, -2.92, -2.46], "Pt1": [-2.28, 2.32, 2.09], "O146": [2.83, -2.16, -2.1], "O203": [-3.73, 1.93, -0.67], "Pt21": [1.27, -0.18, 4.24], "O107": [4.55, -0.33, -0.94], "Pt17": [-1.44, -0.81, 4.41], "Pt18": [-0.67, 1.83, 4.39], "Pt11": [4.36, -0.97, 2.08]}}}, "electrons": {"HSE06": {"oxide_edges_nearest_the_defect_in_the_clean_stack_eV": {"valence": -2.13, "conduction": 3.43}, "those_edges_as_the_layer_of_defects_shifts_them_eV": {"valence": -2.21, "conduction": 3.35}, "peaks_that_it_adds_in_that_gap": "none found", "bader_electrons_gained_by_the_electrode": 0.93, "bader_charges": {"Pt4": -0.3, "Hf182": 2.52, "Hf125": 2.66}, "their_changes_from_the_clean_stack": {"Pt4": -0.5, "Hf182": -0.1, "Hf125": -0.07}, "shift_of_the_oxide's_bands_eV_by_distance_from_that_interface": {"4 Å": -0.08, "7 Å": 0.0, "10 Å": 0.02, "13 Å": -0.02, "15 Å": -0.02}}, "LAK": {"oxide_edges_nearest_the_defect_in_the_clean_stack_eV": {"valence": -1.64, "conduction": 2.94}, "those_edges_as_the_layer_of_defects_shifts_them_eV": {"valence": -1.71, "conduction": 2.87}, "peaks_that_it_adds_in_that_gap": "none found", "bader_electrons_gained_by_the_electrode": 0.97, "bader_charges": {"Pt4": -0.3, "Hf182": 2.53, "Hf125": 2.66}, "their_changes_from_the_clean_stack": {"Pt4": -0.51, "Hf182": -0.09, "Hf125": -0.07}, "shift_of_the_oxide's_bands_eV_by_distance_from_that_interface": {"4 Å": -0.07, "7 Å": 0.0, "10 Å": 0.02, "13 Å": -0.02, "15 Å": -0.02}}, "r²SCAN": {"oxide_edges_nearest_the_defect_in_the_clean_stack_eV": {"valence": -1.56, "conduction": 2.88}, "those_edges_as_the_layer_of_defects_shifts_them_eV": {"valence": -1.63, "conduction": 2.81}, "peaks_that_it_adds_in_that_gap": "none found", "bader_electrons_gained_by_the_electrode": 0.92, "bader_charges": {"Pt4": -0.3, "Hf182": 2.47, "Hf125": 2.61}, "their_changes_from_the_clean_stack": {"Pt4": -0.49, "Hf182": -0.1, "Hf125": -0.07}, "spin_on_the_near_atoms_muB": 0.0, "shift_of_the_oxide's_bands_eV_by_distance_from_that_interface": {"4 Å": -0.07, "7 Å": 0.0, "10 Å": 0.02, "13 Å": -0.01, "15 Å": -0.02}}, "PBEsol": {"oxide_edges_nearest_the_defect_in_the_clean_stack_eV": {"valence": -1.36, "conduction": 2.53}, "those_edges_as_the_layer_of_defects_shifts_them_eV": {"valence": -1.42, "conduction": 2.47}, "peaks_that_it_adds_in_that_gap": "none found", "bader_electrons_gained_by_the_electrode": 0.85, "bader_charges": {"Pt4": -0.28, "Hf182": 2.35, "Hf125": 2.49}, "their_changes_from_the_clean_stack": {"Pt4": -0.45, "Hf182": -0.1, "Hf125": -0.07}, "spin_on_the_near_atoms_muB": 0.0, "shift_of_the_oxide's_bands_eV_by_distance_from_that_interface": {"4 Å": -0.06, "7 Å": 0.0, "10 Å": 0.02, "13 Å": -0.01, "15 Å": -0.02}}}, "run_times": ["search of the defect's forms with the learned potential PET-MAD, 3 runs (212 to 214 atoms): 348 to 462 s each on 16 vCPUs (AMD EPYC).", "relaxation with r²SCAN, 18 runs (212 to 214 atoms): 173 to 1,110 s each on 16 vCPUs (AMD EPYC, Intel Xeon).", "single point with r²SCAN, 8 runs (212 to 214 atoms): 204 to 832 s each on 32 vCPUs (AMD EPYC, Intel Xeon).", "relaxations with a learned potential, and not DFT, 3 runs (212 to 214 atoms): 4 to 13 s each on one shared H100.", "single point with HSE06, 5 runs (212 to 214 atoms): 69 to 437 s each on one H200.", "single point with LAK (213 atoms): 2,250 s on 32 vCPUs (AMD EPYC).", "single point with LAK, 4 runs (212 to 214 atoms): 435 to 1,148 s each on 16 vCPUs (AMD EPYC, Intel Xeon).", "single point with PBEsol, 4 runs (212 to 214 atoms): 351 to 649 s each on 32 vCPUs (AMD EPYC, Intel Xeon).", "survey of an interstitial's places with the learned potential PET-MAD, 2 runs (214 atoms): 196 to 223 s each on 16 vCPUs (AMD EPYC, Intel Xeon)."]}